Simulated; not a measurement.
{"formula": "Bi2O3", "space_group": "P31c", "property": "surface energy and band edges", "of": {"face": "(0 0 0 1)", "terminations": ["3 O, with 4 Bi at 0.72 Å beneath it as cut", "3 O, with 4 Bi at 1.20 Å beneath it as cut"]}, "method": {"name": "r²SCAN on a slab", "program": "dft"}, "notes": ["The cut breaks 11.4 Bi–O (2.37 to 2.41 Å) bonds per nm², for the two new faces together.", "The slab's two sides differ, so its energy and stress are their means, and any pair of numbers is in the order of the terminations.", "The slab is bare and stoichiometric. A learned potential (PET-OMat) chose its cut.", "The values leave out spin–orbit coupling.", "The remaining notes are on the crystal's structure and ground state.", "With spin–orbit coupling a gap in r²SCAN is usually too narrow, so it needn't be nearer the real one than the gap without."], "caution": "Some of these results are doubtful; see the notes after them.", "structure": {"cell": {"a": 7.803, "c": 6.087}, "sites": [["Bi", "2b", "1/3", "2/3", 0], ["Bi", "6c", 0.1435, 0.3413, 0.4979], ["O", "6c", 0.0807, 0.4922, 0.8005], ["O", "6c", 0.116, 0.867, 0.1173]], "relaxed_in": "r²SCAN", "starting_structure": "a calculated one from the Materials Project", "slab": {"atoms": 60, "thickness_A": 18.3, "surface_cell": {"a": 7.8, "b": 7.8, "gamma": 120.0}}}, "values": {"mean_surface_energy_J_per_m2": null, "ionisation_energy_eV": null, "electron_affinity_eV": null}, "ground_state": {"method": "r²SCAN", "program": "dft", "energy_above_hull_meV_per_atom": 35, "magnetic_order": "none"}, "notes_on_the_results": {"notes": ["As cut, the slab has an electric field inside, from a polar cut or from charge that passes between its sides, and it wasn't relaxed. Another termination of this face needn't have one. Such a field tilts a slab's levels, and makes its energy depend on its thickness. So its figures are unreliable, and none is given as a value.", "The remaining notes are on the crystal's structure and ground state.", "The crystal lies 35 meV per atom above another structure of this formula, a measured one (COD 1526458) in space group P2_1/c.", "Without spin–orbit coupling, a wide gap in r²SCAN of an oxide of Bi is typically within about 10% of the measured edge of absorption."], "on_the_method": {"known_error": "None applies, since it gives no value."}}, "run_times": {"this_property": ["The learned potential PET-OMat, first guess at the structure, which DFT may not use (20 atoms): 9 s on 4 vCPUs (Intel Xeon).", "The learned potential PET-OMat, screening and relaxations of candidate slabs, 5 runs (at most 128 atoms): from 1.9 min to 6.3 min (both of those: 1 face) on 16 vCPUs (AMD EPYC), summing to 21 min.", "r²SCAN relaxation in a fixed cell, 4 runs (9 k-points, cell with vacuum): from 22 s (40 atoms, 6 steps) to 56 s (60 atoms, 9 steps) on 16 vCPUs (AMD EPYC), summing to 2.8 min.", "r²SCAN single point, 18 runs: from 21 s (40 atoms, 12 k-points, cell with vacuum) to 9.1 min (120 atoms, 36 k-points, cell with vacuum) on 16 vCPUs (AMD EPYC), summing to 37 min.", "r²SCAN single point, 7 runs: from 14 s (20 atoms, 36 k-points) to 27 s (20 atoms, 48 k-points) on 4 vCPUs (AMD EPYC), summing to 2.6 min.", "r²SCAN single point with band energies, 2 runs (60 atoms, 12 k-points, bands at 20 k-points, cell with vacuum): 72 to 79 s each on 16 vCPUs (AMD EPYC).", "r²SCAN single point with band energies (20 atoms, 36 k-points, bands at 1 k-point): 13 s on 4 vCPUs (AMD EPYC).", "HSE06 single point with band energies (20 atoms, 36 k-points, bands at 1 k-point): 52 s on 16 vCPUs (AMD EPYC).", "HSE06 single point, 2 runs (40 atoms, 4 k-points, cell with vacuum): 42 to 49 s each on 16 vCPUs (AMD EPYC).", "Together these used 18 vCPU-hours.", "These runs were for 7 cuts of its faces together."]}}